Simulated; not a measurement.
{"film": "amorphous In–Ga–Zn oxide (In:Ga:Zn = 3:1:2)", "defect": "one H in an oxygen vacancy", "method": "Plane-wave PAW DFT in VASP 6.6.1, with the potentials In_d, Ga_d_GW, Zn, O and H, at 450 eV, in a periodic amorphous cell of about 72 metal atoms, made self-consistent at the one k-point (¼, ¼, ¼). Each run begins with a rough one in PBEsol, which in a charged cell gives a BRMIX warning, as it starts from neutral atoms. Every run is a single point at a structure that r²SCAN relaxed in our DFT code, in a cell that a learned potential had quenched. A defect's structure is a minimum from a search about one site. It needn't be the lowest there, nor its charge the stable one. The cell has one defect for about 100 O, and a uniform background cancels any charge. Its O are matched to the perfect film's by the least movement, which also names any vacant site, and a distance from the defect is from the nearest of that site and its H. r²SCAN and LAK are meta-GGAs, and HSE06 is a screened hybrid. A shift is a core electron's binding energy, as XPS sees it, less its element's mean in the perfect cell. An initial-state shift has no hole, and is that of the depth of r²SCAN's 1s level, for the metals too. A shift with the hole comes from the cost in total energy of taking an electron from one atom's O 1s, In 3d, Ga 2p or Zn 2p shell and out of the cell, while the valence electrons relax, without spin, and the atoms and the other core electrons are held. That cost less the 1s level's depth is set against its mean over eight O, or two atoms of that metal, drawn at random from the perfect cell, and the difference is added to the initial-state shift. A defect's cell is aligned with the perfect one on the levels of the half of the atoms that lie furthest from the defect. The atoms described are any hydroxyl's O, the nearest metal to any H on metal and, where electrons are trapped, the nearby metal or pair of metals whose spheres gain most s electrons in r²SCAN. Beside an H, those must also match the metals that hold the electrons in our DFT code. If that leaves no O or no metal, the most changed one is added, which is that within 4 Å whose 1s level the defect moves most, up or down. In, Ga and Zn count as bonded to O within 2.65, 2.35 and 2.5 Å, and to H within 2.45, 2.2 and 2.25, and H to O within 1.3.", "film's_making": "The film is modelled by 7 cubic, periodic and stoichiometric cells of 168 atoms, with no surface and no hydrogen of their own. A learned potential cooled each from a melt, at 10 K/ps from 1,900 to 700 K, at no pressure. 1 more of this film's cells was dropped for beginning to crystallise. r²SCAN relaxed the cells to zero pressure, though a cube keeps a shear stress of about 1 GPa, and aged them: it put a vacancy (neutral, and +2) or a proton at each O, or a hydride beside each metal atom, relaxed, undid that and relaxed again, and kept any form that was over 0.04 eV lower with no O–O or metal–metal bond. A wider search can still find lower ones. A sputtered or ALD film isn't made so, and its structure may differ.", "known_errors": "An initial-state shift can have the wrong sign beside a defect: in our first 450 or so defects, r²SCAN's hole added 0.4 to 1.0 eV at a hydroxyl, and took 0.3 to 1.0 eV from a metal with trapped electrons, 0.2 ± 0.1 from a hydride's metal and 0.1 ± 0.2 from an O beside a vacancy. Beside a charged defect that was alone, with no free carriers, the shifts would be roughly 0.2 eV higher for each positive charge and lower for each negative one, which can be 100% of them, and that isn't added. The few drawn atoms leave the zero of the shifts with a hole unsure by about 0.04 eV, or 8% of a shift of 0.5 eV. In five defects' cells, a cutoff of 600 eV or four k-points moved r²SCAN's shifts by at most 0.01 eV, or 2% of their mean size. Between gases, such shifts were within about 5% of those of PySCF with all electrons, though each metal had only two or three gases. No larger cell was tried, and no second code has repeated a film.", "lab_check": "Against hydroxyls' measured O 1s shifts in eight crystalline hydroxides and oxyhydroxides, r²SCAN's were 14% (0.16 eV) off on average, mostly too small, which passes our bar of 25%. LAK's and HSE06's were 12% off. In amorphous InGaZnO₄, ZnGa₂O₄ and ZnAl₂O₄, seven separations of O 1s from a metal's line, less the same in that metal's own oxide, were 92% (0.23 eV) off in r²SCAN, which misses that bar, though the sources themselves scatter by 0.1 to 0.3 eV. The shifts of metal–metal bonds in GaSe and InSe had the right sign and were 33% too small, but are too few for a test. No shift at a vacancy or a hydride was checked.", "series": "XPS shifts: single H atoms in oxygen vacancies in amorphous In–Ga–Zn oxide (In:Ga:Zn = 3:1:2)", "cell": {"name": "cell 7, site 112, from a later search", "atoms_with_no_defect": "In36 Ga12 Zn24 O96", "side_Å": 12.89, "film's_density_g/cm³": 6.19}, "charge": "−1", "hydrogen_is": "H on metal", "metals_about_the_vacant_site_in_the_perfect_film": "In3Ga", "atoms_within_4_Å_of_the_defect_or_described_below,_by_their_numbers_in_this_cell,_xyz_in_Å": "the vacant site: 0.72 -2.22 0.01; H 167: 0.00 0.00 0.00; In 3: 1.57 0.25 -0.59; Ga 37: 0.37 -3.56 1.14; Zn 49: -1.36 0.93 0.75; In 22: -1.32 -1.99 -0.29; O 88: -1.85 -0.04 -1.12; In 19: 2.66 -3.18 -0.71; O 130: 1.08 -4.64 -0.50; O 75: -1.80 -0.84 1.53; O 125: 2.62 -1.23 -1.49; O 104: 2.13 0.12 1.51; O 160: 0.13 2.61 0.69; O 93: 0.49 -2.10 2.70; O 163: 0.60 1.69 -2.37; O 84: 3.29 -2.84 1.42; Zn 54: 0.40 -4.01 -2.37; O 137: -1.17 -2.95 -2.24; O 145: -1.41 -4.08 1.43; In 25: -1.24 0.62 -2.98; O 109: -0.73 1.29 2.95; In 32: 1.20 1.90 2.47; O 114: 2.75 1.96 -0.33; O 90: 1.25 -4.70 2.35; O 136: 2.19 -3.52 -2.92; In 11: 2.48 -1.36 3.01; In 6: 1.14 3.37 -1.04; O 118: -2.78 2.32 0.80; In 1: -0.97 -0.83 3.49; O 149: 0.21 -0.70 -3.91", "about_this_form": ["This form is a minimum in r²SCAN, but not in HSE06. Relaxing it in HSE06 in our DFT code led to another structure, with a move of 0.8 Å and a formation energy about 0.2 eV lower. All values here, HSE06's included, are at r²SCAN's structure.", "A wider search in r²SCAN has since found a lower form at this site and charge.", "In r²SCAN this form's highest filled level lies over the conduction edge or within 0.3 eV of it, so in a larger cell the band may take its electrons.", "Its H is bonded as at charge +1, and metals nearby trap the two further electrons. Except in Ga-rich films with no In, such forms nearly always lie over their site's form at +1 in HSE06, even with the Fermi level at the conduction edge."], "atoms": [{"line": "O 1s of atom 88", "is": "the most changed O within 4 Å", "neighbours_(and_how_many_O_each_metal_has)": "In at 2.06 Å (6 O), Zn at 2.12 Å (5 O), Zn at 2.17 Å (5 O), In at 2.19 Å (4 O); H at 2.17 Å", "from_the_defect_Å": 2.17, "in_the_perfect_film": "Zn at 2.12 Å (5 O), In at 2.13 Å (5 O), In at 2.17 Å (6 O), In at 2.24 Å (6 O)", "moved_from_there_Å": 1.08, "initial-state_shift_in_r²SCAN_eV": -0.74, "of_which_the_change_from_the_perfect_film_eV": -0.96, "shift_with_the_hole_eV": {"r²SCAN": -0.96, "LAK": -1.03, "HSE06": -1.01}}, {"line": "In 3d of atom 3", "is": "the nearest metal to an H on metal", "neighbours": "O at 2.02, 2.10, 2.18 and 2.49 Å; H at 1.70 Å; nearest metal In at 3.19 Å", "from_the_defect_Å": 1.7, "in_the_perfect_film": "O at 2.05, 2.12, 2.13, 2.27 and 2.37 Å; nearest metal Zn at 3.16 Å", "moved_from_there_Å": 0.36, "initial-state_shift_in_r²SCAN_eV": 0.14, "of_which_the_change_from_the_perfect_film_eV": -0.18, "shift_with_the_hole_eV": {"r²SCAN": -0.09, "LAK": -0.09, "HSE06": -0.11}}, {"line": "In 3d of atom 22", "is": "a metal with a share of the trapped electrons", "neighbours": "O at 2.17, 2.18, 2.19 and 2.20 Å; H at 2.41 Å; nearest metal Ga at 2.71 Å", "from_the_defect_Å": 2.07, "in_the_perfect_film": "O at 2.13, 2.13, 2.14, 2.15, 2.24 and 2.42 Å; nearest metal Ga at 2.91 Å", "moved_from_there_Å": 0.09, "s_electrons_gained_in_r²SCAN": 0.1, "initial-state_shift_in_r²SCAN_eV": -0.17, "of_which_the_change_from_the_perfect_film_eV": 0.05, "shift_with_the_hole_eV": {"r²SCAN": -0.94, "LAK": -0.99, "HSE06": -1.09}}, {"line": "Ga 2p of atom 37", "is": "a metal with a share of the trapped electrons", "neighbours": "O at 1.88, 1.88, 2.08 and 2.14 Å; nearest metal In at 2.71 Å", "from_the_defect_Å": 1.79, "in_the_perfect_film": "O at 1.83, 1.87, 1.89, 2.02 and 2.25 Å; nearest metal In at 2.91 Å", "moved_from_there_Å": 0.22, "s_electrons_gained_in_r²SCAN": 0.08, "initial-state_shift_in_r²SCAN_eV": -0.02, "of_which_the_change_from_the_perfect_film_eV": 0.01, "shift_with_the_hole_eV": {"r²SCAN": -0.8, "LAK": -0.87, "HSE06": -0.93}}], "other_atoms_within_4_Å": {"columns": "the atom (and its neighbours), its distance from the defect in Å, its initial-state shift in r²SCAN, and the change in that from the perfect film, in eV", "rows": ["Zn 49 (5 O and 1 H, was 5 O) 1.81 -0.08 0.06", "In 19 (5 O, was 6 O) 2.28 0.40 0.30", "O 130 (InGa2Zn) 2.49 0.14 0.26", "O 75 (In2Zn2) 2.50 -0.70 -0.23", "O 125 (In3) 2.61 -0.01 0.34", "O 104 (In4) 2.61 -0.32 -0.29", "O 160 (In3Zn) 2.70 -0.15 -0.12", "O 93 (In2GaZn) 2.71 -0.31 0.14", "O 163 (In3Ga, was In2Ga) 2.97 0.34 0.37", "O 84 (In3Zn) 2.99 0.00 0.01", "Zn 54 (4 O) 3.00 0.16 0.01", "O 137 (InGaZn) 3.03 -0.17 -0.06", "O 145 (InGa2, was In2Ga2) 3.16 -0.31 -0.41", "In 25 (6 O) 3.28 0.01 -0.06", "O 109 (In3Zn) 3.31 -0.40 -0.11", "In 32 (6 O) 3.34 -0.22 0.07", "O 114 (In4) 3.40 0.14 0.21", "O 90 (InGaZn2) 3.45 -0.41 -0.21", "O 136 (In3Zn) 3.52 0.21 -0.01", "In 11 (6 O) 3.58 0.05 -0.02", "In 6 (6 O) 3.71 -0.04 0.10", "O 118 (In2GaZn) 3.71 0.28 -0.07", "In 1 (6 O) 3.72 -0.06 -0.07", "O 149 (In2Ga) 3.97 -0.22 0.07"]}, "initial-state_shifts_in_r²SCAN_of_the_cell's_95_O": {"mean_change_from_the_perfect_film_of_the_17_within_4_Å_eV": -0.06, "greatest_eV": {"here": 0.88, "at_the_same_sites_in_the_perfect_film": 0.93}, "number_over_+0.8_eV": {"here": 1, "at_the_same_sites_in_the_perfect_film": 1}}, "rough_addition_to_the_shifts_beside_the_defect_if_it_were_alone,_with_no_background_or_free_carriers,_as_a_point_charge_in_the_film's_calculated_static_permittivity_eV": -0.19, "mean_seconds_for_one_hole_on_16_vCPUs,_with_the_last_two_starting_from_r²SCAN's_orbitals": {"the start in PBEsol": 271, "r²SCAN": 512, "LAK": 625, "HSE06": 3061}, "run_times": ["r²SCAN ground state, with core levels and field gradients, in VASP, 2 runs (168 atoms): 507 to 721 s each on 16 vCPUs (AMD EPYC).", "single points with a core hole in r²SCAN, then LAK, then HSE06, in VASP, 4 runs (168 atoms): 3,913 to 4,860 s each on 16 vCPUs (AMD EPYC).", "LAK ground state, with core levels and field gradients, in VASP (168 atoms): 774 s on 16 vCPUs (AMD EPYC).", "HSE06 ground state, with core levels and field gradients, in VASP (168 atoms): 2,525 s on 16 vCPUs (Intel Xeon)."]}